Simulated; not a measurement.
{"formula": "Ni3Pt", "space_group": "Pm-3m", "property": "plasma frequency and Fermi velocity", "method": {"name": "r²SCAN", "program": "The DFT code and BoltzTraP2 26.3.1", "known_error": "In our tests on 28 metals, its plasma frequencies missed the measured ones by 13% in the median and were mostly too high, most of all in the magnets Fe and FeSn, at 1.7 and 2.6 times the measured."}, "notes": ["BoltzTraP2 interpolated the bands from 168 irreducible k-points. The sums over the Fermi surface are at 300 K, without spin–orbit coupling. The plasma frequency is Drude's, unscreened. All electrons are taken to have one mean free path λ, which isn't calculated. Correlations that make electrons heavier are left out.", "These are the figures of the magnetic order that is given, and can change much with that order.", "The remaining notes are on the crystal's structure and ground state.", "r²SCAN can give a metal moments that are too large, or that the real one lacks, and can choose the wrong order."], "values": {"plasma_frequency_eV": 6.74, "rms_fermi_velocity_1e5_m_per_s": 3.92, "resistivity_times_mean_free_path_1e-16_ohm_m2": 5.79, "spin_polarisation_of_current_percent": 30}, "structure": {"cell": {"a": 3.623}, "sites": [["Ni", "3c", 0, 0.5, 0.5], ["Pt", "1a", 0, 0, 0]], "relaxed_in": "r²SCAN", "starting_structure": "a calculated one from the Materials Project"}, "ground_state": {"method": "r²SCAN", "program": "dft", "energy_above_hull_meV_per_atom": 0, "magnetic_order": "ferromagnetic"}, "notes_on_the_results": {"notes": ["The mean plasma frequency is 5.42 eV for the majority spin and 4.00 eV for the minority spin, which add in squares. In these sums the two spins have 0.15 and 1.19 states per eV and atom, with root-mean-square velocities of 9.48 and 2.47 × 10⁵ m/s. With one relaxation time, the current's spin polarisation is 30%, in favour of the majority spin."]}, "run_times": {"this_property": ["r²SCAN single point with band energies, 3 runs (4 atoms, 4,394 k-points, spin-polarised): from 64 s (bands at 320 k-points) to 82 s (bands at 168 k-points) on 4 vCPUs (Intel Xeon), summing to 3.8 min.", "BoltzTraP2, band interpolation and Boltzmann transport, 2 runs (4 atoms, 16 bands): 39 s (168 irreducible k-points) and 40 s (70 irreducible k-points) on 4 vCPUs (AMD EPYC).", "Together these used 20 vCPU-minutes."]}}